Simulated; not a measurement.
{"material": "amorphous Zr₃₂Ge₅Te₆₃ oxide", "nominal_atomic_percent": {"Ge": 1.67, "O": 66.67, "Te": 21.0, "Zr": 10.67}, "how_its_cells_were_made": "The learned potential PET-MAD-S 1.6 cooled 6 melts of about 100 atoms (starting temperature 3500 to 4100 K) at 77 to 89 K/ps, with its pressure corrected to DFT's, to 45% of their starting temperature, and then to 300 K in a few ps. VASP, in r²SCAN+rVV10 without spin, then relaxed each glass's atoms and volume at 0 K. Springs kept the hot anions from pairing. So fast a quench leaves more disorder than a real glass has, and the composition may really crystallise or unmix.", "cell": "Number 2 of 6. One cell's values scatter about the glass's.", "atoms_in_the_cell": {"Ge": 1, "O": 68, "Te": 22, "Zr": 11}, "structure": {"method": "A learned potential's quench, last relaxed in r²SCAN+rVV10 by our DFT code.", "cubic_cell_side_angstrom": 11.503, "positions_angstrom": {"Ge": [[7.27, 6.73, 6.75]], "O": [[3.21, 6.04, 3.04], [6.15, 8.26, 1.91], [9.29, 5.47, 8.16], [3.18, 5.6, 0.37], [0.74, 7.81, 4.16], [10.22, 9.33, 9.83], [10.25, 7.21, 2.23], [11.45, 6.97, 6.39], [5.88, 2.7, 11.25], [6.52, 5.96, 0.31], [2.32, 10.6, 2.04], [11.5, 6.3, 9.33], [5.85, 0.52, 8.44], [3.35, 0.75, 3.94], [7.72, 5.61, 5.46], [10.83, 0.74, 10.03], [4.39, 9.63, 6.11], [6.03, 2.69, 3.38], [8.67, 3.17, 6.87], [10.08, 0.3, 1.13], [5.16, 10.19, 3.7], [7.14, 10.41, 6.59], [8.81, 11.3, 8.33], [10.59, 9.07, 7.37], [7.24, 11.4, 10.42], [10.86, 2.87, 0.26], [3.75, 1.63, 10.13], [1.79, 4.91, 5.31], [5.82, 1.07, 5.57], [4.21, 9.49, 8.84], [9.6, 7.68, 4.66], [0.6, 5.28, 0.52], [7.58, 0.12, 3.93], [9.36, 5.17, 3.38], [7.15, 8.52, 4.66], [4.93, 4.78, 9.64], [9.24, 3.05, 9.54], [8.37, 7.84, 7.41], [9.76, 10.74, 5.44], [4.76, 7.56, 10.8], [1.93, 8.3, 7.95], [2.96, 7.12, 5.78], [3.36, 0.73, 6.96], [4.93, 10.23, 11.34], [11.07, 9.92, 3.15], [2.18, 4.5, 9.75], [4.06, 4.98, 7.1], [4.51, 1.04, 1.56], [4.67, 4.24, 1.44], [1.75, 0.42, 0.03], [6.62, 5.78, 8.12], [8.53, 9.23, 2.26], [5.66, 7.34, 6.38], [1.3, 10.14, 5.95], [9.71, 2.67, 2.66], [8.97, 5.03, 0.43], [1.09, 8.27, 1.46], [8.58, 7.16, 10.25], [3.85, 2.93, 5.62], [0.65, 1.33, 2.88], [2.61, 3.05, 3.27], [10.42, 4.56, 5.61], [0.42, 4.83, 2.93], [3.62, 8.26, 1.49], [1.9, 11.1, 8.97], [6.05, 5.64, 2.97], [6.67, 11.3, 1.51], [2.44, 2.96, 0.71]], "Te": [[6.44, 3.98, 2.11], [7.01, 10.51, 8.64], [4.76, 6.15, 8.38], [10.06, 3.8, 7.99], [7.79, 5.46, 10.53], [3.65, 9.07, 10.6], [7.05, 9.55, 0.89], [8.17, 0.24, 5.71], [5.19, 8.59, 4.76], [2.37, 2.05, 4.87], [1.64, 6.62, 7.17], [3.6, 5.41, 5.03], [8.23, 7.52, 3.33], [2.39, 8.9, 2.77], [10.63, 10.63, 8.54], [9.59, 1.69, 11.07], [10.33, 0.86, 2.91], [1.83, 1.24, 9.89], [10.77, 8.93, 1.57], [1.52, 6.06, 10.54], [8.73, 4.05, 4.96], [4.92, 1.79, 7.03]], "Zr": [[11.16, 9.21, 5.32], [4.82, 6.6, 1.35], [4.01, 3.66, 10.99], [5.56, 0.78, 11.21], [2.86, 10.13, 7.27], [2.49, 1.12, 1.84], [5.59, 0.58, 3.38], [2.2, 4.61, 1.96], [9.92, 7.48, 8.66], [10.39, 4.36, 1.61], [11.18, 6.16, 4.31]]}}, "density": {"method": "The volume that VASP's r²SCAN+rVV10 gave after the learned potential's quench.", "known_error": "It was 4% from the measured density (root mean square) in 45 oxide glasses and dense films.", "g_per_cm3": 5.42}, "thermal_conductivity": {"method": "Calculated by the harmonic theory of Allen and Feldman, in r²SCAN+rVV10 without spin, by our plane-wave PAW DFT code. That relaxed the cell's atoms again at its volume, to 0.003 eV/Å, and found its force constants by perturbation theory, at 500 eV and Γ. They were interpolated to 4×4×4 wavevectors, with the long-ranged forces of the Born charges. A mode's diffusivity sums its couplings to the others by the heat flux, and we gave that sum's delta function a Gaussian's standard deviation of 0.96 meV, which is four spacings of the lower half of the modes. The modes have Bose–Einstein statistics, and the structure is frozen at every temperature. Anharmonicity, the long free paths of sound waves, any electrons' heat and a film's interfaces are left out.", "known_error": "It usually reads low, and it failed its check on films. For about 55 bulk oxide glasses at room temperature, it gave a median 0.8 of the measured value, and 0.65 to 1.1 for eight in ten. About a quarter of those were measured as diffusivities, which we multiplied by our own heat capacities. For 19 oxide and nitride films the median was 0.8 too, but that range was 0.5 to 1.6, and it predicted the changes between one laboratory's films no better than assuming none. In–Zn and In–Ga–Zn oxides read 0.45 to 0.75, and no oxide of Hf or Zr could be checked. Other temperatures are nearly unchecked, and the cold values can be much lower still, as Si₃N₄'s was at 100 K.", "at_300_k_w_per_m_k": 0.618, "along_x_y_and_z_at_300_k_w_per_m_k": [0.625, 0.583, 0.644], "by_temperature_w_per_m_k": {"100 K": 0.343, "150 K": 0.451, "200 K": 0.526, "250 K": 0.579, "300 K": 0.618, "400 K": 0.667, "500 K": 0.695, "600 K": 0.712}}, "dielectric_response": {"method": "Perturbation theory in r²SCAN+rVV10 by our DFT code, on a shifted 2×2×2 mesh, with the ions' part from the harmonic modes at Γ. One soft mode can dominate that part in a cell.", "known_error": "These weren't themselves checked against measurements. In 356 oxide cells both constants were a median 2% above those of a method in VASP, whose static constant erred by about 25% against measured oxides. That one was 1.6 to 1.8 times too high for five of nine films with much La or Zr, and only 0.4 to 0.6 of the four highest measured constants, those of Nb₂O₅, SrTa₂O₆, LaLuO₃ and a bismuth borate.", "electronic_dielectric_constant": 4.48, "static_dielectric_constant": 27.9, "mean_born_charges_e": {"Ge": 3.81, "O": -2.3, "Te": 4.18, "Zr": 5.5}}, "run_times": ["r²SCAN+rVV10 relaxation, perturbation theory with a field and Allen–Feldman sums in our DFT code (102 atoms): 942 s on 16 vCPUs (Intel Xeon)."]}